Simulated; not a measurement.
{"series": "HfCpCl3* + H* → HfCpCl2* + HCl* (Cp is cyclopentadienyl, C5H5), on the clean faces of conductors", "what_changes": "the face", "about": "These values are gathered from the members' own records, and the series may have further members that aren't given here. A pair of members is compared in the methods that have both. The methods disagree on it if two put it in opposite orders, each by more than any stated margin, and it's otherwise too close to tell if one is within that margin. Signs are counted likewise. A percentage is null where the mean size is within the margin. Agreement between methods doesn't show that they're right.", "quantities": [{"quantity": "the barrier, as the rise from the reactants to the highest of them, the top and the products, in eV", "methods_and_checks": ["Plane-wave PAW DFT. rev-vdW-DF2 made the structures and vibrations, from starts that learned potentials proposed, and r²SCAN+rVV10, optB88-vdW and RPBE are single points on those structures. optB88-vdW is close kin to rev-vdW-DF2, so their agreement shows little, and RPBE has no dispersion, so it binds large fragments too weakly. A star marks what is adsorbed. Each fragment is alone in its cell on a clean face, where a film that grows is crowded and rough. Energies are electronic, with no zero-point energy unless they say so. Against 15 barriers of small molecules on Ru, Rh, Ir and NiAl, derived from measurements (three are those of functionals that match molecular beams, one of them RPBE), the mean absolute error was 0.41 eV (46% of the mean size) in rev-vdW-DF2, 0.50 (55%) in r²SCAN+rVV10, 0.35 (39%) in optB88-vdW and 0.16 (18%) in RPBE. On average rev-vdW-DF2 put the 7 from the gas 0.56 eV (77%) too low, the 5 splittings on the surface 0.29 eV (31%) too low and the 3 recombinations 0.28 eV (22%) too high. In rev-vdW-DF2, 29 differences between them of over 0.2 eV (0.87 on average) were 58% off, and 86% had the right sign. So rev-vdW-DF2 missed our pass mark (0.2 eV and 25%, with differences under 50% off and 85% right in sign). RPBE met it. Trends between faces are barely tested. No measured case had a halogen, a precursor or a large ligand, or was on Mo or a silicide. In all 26 whole reactions that were checked against tabulated enthalpies (of metal halides, carbonyls and RuO₄), all four methods put the way from the gaseous precursor to the film too far uphill, by a mean 1.6 to 1.9 eV a molecule (47% to 57% of the mean size). Their spread doesn't show this error, and how it's shared among the steps is unknown."], "members": [{"member": "HfN(100)", "note": "On the lowest proposed path DFT couldn't converge this step's saddle, so the barrier is only an estimate, which may be too high or too low. No minimum was found for HCl on this face, so the barrier leaves out the products. With HCl as a gas they lie 2.84 eV above the reactants in rev-vdW-DF2, and 0.19 eV above this top, so freeing it takes at least that much more.", "r²SCAN+rVV10": 3.03, "optB88-vdW": 2.8, "RPBE": 2.83}, {"member": "HfSi(210)", "rev-vdW-DF2": 2.0, "r²SCAN+rVV10": 2.08, "optB88-vdW": 1.99, "RPBE": 1.52}]}]}